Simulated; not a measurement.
{"material": "amorphous SiO₂/largely crystalline HfO₂ with an oxide layer of 75% Y and 25% Li", "family": "dipole layers between amorphous silica and largely crystalline hafnia", "design": {"dopant": "Li", "codopant": "Y", "share": 75}, "added_cations_1e14_per_cm2": {"Li": 1.81, "Y": 5.44}, "method": "Learned potentials made this structure. NEP89 quenched the two films, and PET-MAD relaxed them, and then, with every mass set to 25 u, melted the middle of the stack at 5000 K, held it at 3200 K for 4.5 ps, cooled it to 1400 K in 9 ps and then to 100 K, and relaxed it. r²SCAN at 500 eV (PAW, Γ point, dipole correction) then relaxed it for up to 12 steps, towards 0.12 eV/Å. Atoms tagged 0 stayed where the potentials put them, and those tagged 2 moved as one body. The undoped stacks' and crystalline oxides' values were calculated beforehand in the DFT code, with the same PAW files. A threshold shift is the vacuum step of a blank, which is the same stack with a layer of HfO₂, less this stack's.", "check_against_measurements": "This method missed its check: for six elements, differences between mean shifts were 0.32 V off, where 0.25 was allowed and predicting no change gives 0.44. That supports a large change's direction, and not its size. The other quantities are unchecked. No measured shift was compared for Li. Measured with Y alone, in other stacks: −0.14 V for 0.1 nm of its oxide, and −0.22 V for 0.7 nm (Zheng et al., IEEE Transactions on Electron Devices, 2022).", "limits": "There is no silicon channel, gate metal or fixed charge, and the layer was put at the interface by hand. The potentials have no explicit long-range electrostatics. PET-MAD's energies favour large dipoles more than r²SCAN's do, so it probably exaggerates differences between layers. The slab's free faces can set its gap. The melt's height is fixed by an assumed volume for each oxide, which the added thickness mostly repeats.", "note": "This is one small glass. Its step scatters from glass to glass by 0.6 to 1.2 V, depending on the layer, so only the mean of many is a prediction. A state's shares are as the DFT code divides it among the atoms, and another division would give other shares.", "zero_of_the_shifts": "The blank only adds HfO₂ to HfO₂, which should shift nothing, yet its vacuum step lies 0.26 ± 0.05 V from that of the stack with no layer, for an unknown cause. So the zero of these shifts is unsure by about that much, and those from the blank were mostly more negative than the measured ones.", "threshold_shift_of_all_cells_V": {"mean": -0.529, "standard_error": 0.073, "cells": 128, "mean_from_the_stack_with_no_layer": -0.265}, "r2SCAN": {"vacuum_step_hafnia_less_silica_eV": -0.685, "slab_gap_eV": 4.396, "highest_filled_state_shares": {"O": 0.95, "Si": 0.0, "Hf": 0.05, "Li": 0.0, "Y": 0.0}, "lowest_empty_state_shares": {"O": 0.56, "Si": 0.03, "Hf": 0.27, "Li": 0.01, "Y": 0.13}, "threshold_shift_V": -1.011, "largest_force_left_eV_per_angstrom": 0.067, "dopants": {"Li": {"effective_coordination_number": 2.76, "oxygen_bond_angstrom": 1.955, "share_of_its_oxygens_on_Si": 0.83, "share_of_its_oxygens_on_Hf": 0.33}, "Y": {"effective_coordination_number": 4.9, "oxygen_bond_angstrom": 2.248, "share_of_its_oxygens_on_Si": 0.29, "share_of_its_oxygens_on_Hf": 0.88}}, "Si_O_Si_bridges": 43, "oxygens_on_one_Si": 10, "O_O_bonds": 0}, "structure_from_the_learned_potentials": {"cell_angstrom": [10.5, 10.5, 29.0], "elements": "O O O O O Si Si O O O O O O O Si O O Si O O O Si Si Si Si O O Si O O O Si O Si O O O O O O O Si O O O Si O Si O O Si Si O O Si O Si O O Si Si O O O Si O Si O O Si O Si O O O O Hf Hf O Hf Hf O O O O O O O O Hf O O Hf Hf O Hf O Hf Hf O O O Hf O Hf Hf O Hf O Hf O O O O Hf O Hf Hf O Hf O Hf O Hf O O O O O O O O O O O O O O O Hf Hf Hf O O O O Li Y O O Y O O O Y Y Y O O Li Y O", "tags": "000100001100000111100001011101001111100100100110101111101101001110011110211212212211111222212122211111211222112122121222111211122212112221212112111111111111111111", "positions_angstrom": [[8.595, 2.858, 5.429], [7.49, 2.323, 7.739], [4.572, 2.184, 8.024], [5.288, 6.266, 11.302], [8.938, 7.068, 8.68], [7.246, 3.088, 6.33], [4.482, 1.883, 6.434], [7.182, 4.684, 6.613], [4.443, 4.202, 12.5], [5.024, 0.136, 9.457], [0.291, 10.341, 8.094], [3.583, 8.041, 5.977], [9.866, 8.601, 6.387], [5.073, 6.066, 6.541], [10.054, 2.414, 6.031], [2.298, 2.721, 12.785], [0.082, 3.911, 11.689], [5.047, 1.73, 9.618], [2.78, 9.772, 10.58], [5.875, 2.416, 5.75], [7.478, 7.368, 6.579], [3.532, 6.531, 6.581], [8.811, 2.454, 8.661], [1.906, 7.241, 13.494], [6.568, 6.095, 7.116], [9.034, 3.83, 9.58], [0.815, 0.407, 11.967], [2.2, 9.958, 12.071], [2.935, 6.519, 8.102], [3.33, 4.984, 10.228], [10.207, 0.818, 5.693], [3.209, 9.513, 6.565], [7.219, 2.557, 12.859], [10.148, 8.507, 14.578], [2.696, 7.438, 14.869], [3.323, 0.008, 13.035], [9.109, 1.16, 9.555], [2.65, 5.409, 5.767], [6.499, 6.269, 8.737], [6.557, 2.025, 10.28], [4.184, 0.282, 6.189], [2.167, 3.931, 6.308], [0.837, 5.456, 9.631], [8.343, 9.506, 8.206], [10.048, 2.59, 7.641], [8.902, 7.55, 10.224], [4.057, 2.164, 10.884], [9.527, 10.202, 9.103], [9.369, 6.216, 11.019], [0.786, 3.398, 5.605], [3.915, 5.463, 11.672], [9.853, 0.346, 12.763], [9.685, 9.019, 10.28], [4.847, 8.138, 9.711], [3.878, 2.665, 12.505], [2.064, 4.099, 7.943], [3.95, 9.456, 9.53], [9.877, 1.505, 13.921], [1.741, 9.798, 5.969], [10.065, 4.808, 10.458], [8.673, 8.107, 7.411], [3.147, 9.31, 8.167], [8.77, 8.403, 18.241], [0.314, 7.08, 13.997], [5.98, 7.07, 10.073], [3.262, 2.797, 5.904], [2.335, 5.307, 9.014], [7.329, 7.811, 10.696], [1.709, 8.512, 12.536], [7.106, 1.391, 11.731], [8.872, 8.017, 15.476], [0.245, 10.005, 6.503], [4.004, 2.635, 23.504], [4.158, 9.819, 15.628], [5.74, 8.551, 13.801], [1.562, 2.634, 23.565], [9.561, 0.926, 19.25], [2.712, 4.383, 23.139], [9.212, 7.883, 21.55], [0.141, 7.8, 19.025], [0.123, 6.133, 22.04], [9.253, 9.638, 23.501], [4.664, 2.08, 13.833], [2.514, 2.184, 16.412], [0.592, 6.99, 17.204], [5.164, 9.55, 19.918], [7.247, 0.265, 15.095], [9.252, 2.638, 23.503], [6.811, 2.635, 23.558], [2.711, 0.883, 23.138], [6.492, 0.886, 21.74], [8.078, 5.488, 18.199], [7.958, 4.385, 23.132], [1.42, 2.85, 18.001], [1.562, 9.632, 23.563], [0.125, 2.635, 22.034], [9.214, 0.892, 21.547], [7.961, 2.238, 14.638], [7.841, 9.434, 16.62], [5.075, 6.23, 19.781], [9.08, 3.904, 14.884], [0.441, 1.074, 17.803], [2.711, 7.882, 23.14], [8.042, 0.565, 17.88], [2.371, 6.058, 16.552], [5.373, 6.136, 22.03], [6.488, 4.386, 21.741], [7.958, 7.884, 23.132], [8.599, 0.696, 11.81], [4.09, 0.796, 19.412], [3.964, 0.886, 21.553], [3.711, 7.415, 17.419], [6.812, 6.136, 23.556], [4.005, 9.638, 23.51], [4.133, 4.27, 19.366], [3.963, 7.889, 21.554], [3.733, 8.071, 19.287], [7.961, 0.886, 23.13], [1.24, 0.884, 21.749], [0.127, 9.633, 22.034], [10.168, 6.108, 19.94], [9.258, 4.334, 19.386], [2.874, 2.494, 19.356], [5.374, 2.635, 22.032], [5.114, 1.085, 17.76], [5.349, 2.589, 19.933], [0.106, 2.67, 19.871], [1.238, 4.386, 21.753], [1.564, 6.133, 23.571], [4.007, 6.136, 23.507], [10.481, 9.706, 19.885], [6.812, 9.636, 23.558], [1.149, 4.903, 15.413], [2.01, 7.334, 19.484], [9.209, 4.391, 21.548], [3.96, 4.389, 21.55], [9.253, 6.134, 23.512], [5.314, 3.96, 17.835], [1.24, 7.88, 21.752], [6.583, 2.342, 18.069], [5.373, 9.636, 22.035], [5.126, 10.427, 13.999], [8.121, 2.653, 19.336], [6.489, 7.886, 21.742], [6.711, 2.807, 16.08], [10.338, 4.108, 17.715], [1.268, 2.357, 11.256], [7.084, 7.232, 18.949], [2.878, 9.907, 18.602], [6.394, 8.218, 17.111], [2.241, 10.418, 16.477], [6.146, 0.186, 12.174], [0.624, 9.477, 15.389], [2.701, 6.159, 12.536], [4.866, 7.606, 15.517], [4.44, 3.3, 15.826], [0.535, 3.54, 13.816], [2.629, 4.674, 18.052], [9.536, 9.349, 13.302], [6.95, 8.913, 12.396], [9.597, 5.604, 16.234], [4.114, 5.374, 15.622]]}, "structure_after_r2SCAN": {"cell_angstrom": [10.5, 10.5, 29.0], "elements": "O O O O O Si Si O O O O O O O Si O O Si O O O Si Si Si Si O O Si O O O Si O Si O O O O O O O Si O O O Si O Si O O Si Si O O Si O Si O O Si Si O O O Si O Si O O Si O Si O O O O Hf Hf O Hf Hf O O O O O O O O Hf O O Hf Hf O Hf O Hf Hf O O O Hf O Hf Hf O Hf O Hf O O O O Hf O Hf Hf O Hf O Hf O Hf O O O O O O O O O O O O O O O Hf Hf Hf O O O O Li Y O O Y O O O Y Y Y O O Li Y O", "tags": "000100001100000111100001011101001111100100100110101111101101001110011110211212212211111222212122211111211222112122121222111211122212112221212112111111111111111111", "positions_angstrom": [[8.595, 2.858, 5.429], [7.49, 2.323, 7.739], [4.572, 2.184, 8.024], [5.341, 6.173, 11.273], [8.938, 7.068, 8.68], [7.246, 3.088, 6.33], [4.482, 1.883, 6.434], [7.182, 4.684, 6.613], [4.487, 4.082, 12.412], [5.127, 0.07, 9.294], [0.291, 10.341, 8.094], [3.583, 8.041, 5.977], [9.866, 8.601, 6.387], [5.073, 6.066, 6.541], [10.054, 2.414, 6.031], [2.342, 2.573, 12.604], [0.114, 3.826, 11.617], [5.11, 1.657, 9.528], [2.925, 9.901, 10.6], [5.875, 2.416, 5.75], [7.478, 7.368, 6.579], [3.532, 6.531, 6.581], [8.811, 2.454, 8.661], [1.91, 7.137, 13.314], [6.568, 6.095, 7.116], [9.023, 3.845, 9.553], [0.787, 0.283, 11.871], [2.19, 9.873, 12.036], [2.935, 6.519, 8.102], [3.382, 4.91, 10.154], [10.207, 0.818, 5.693], [3.209, 9.513, 6.565], [7.212, 2.496, 12.7], [10.109, 8.331, 14.368], [2.675, 7.399, 14.697], [3.16, -0.16, 13.198], [9.152, 1.172, 9.556], [2.65, 5.409, 5.767], [6.499, 6.269, 8.737], [6.616, 1.96, 10.166], [4.184, 0.282, 6.189], [2.167, 3.931, 6.308], [0.852, 5.47, 9.645], [8.343, 9.506, 8.206], [10.048, 2.59, 7.641], [8.923, 7.531, 10.225], [4.125, 2.063, 10.778], [9.527, 10.202, 9.103], [9.379, 6.189, 11.014], [0.786, 3.398, 5.605], [3.971, 5.358, 11.601], [9.827, 0.187, 12.651], [9.707, 9.0, 10.253], [4.829, 8.1, 9.754], [3.922, 2.55, 12.368], [2.064, 4.099, 7.943], [4.005, 9.452, 9.505], [9.876, 1.307, 13.838], [1.741, 9.798, 5.969], [10.076, 4.784, 10.448], [8.673, 8.107, 7.411], [3.147, 9.31, 8.167], [8.771, 8.302, 17.986], [0.316, 6.944, 13.78], [5.995, 7.051, 10.082], [3.262, 2.797, 5.904], [2.335, 5.307, 9.014], [7.349, 7.791, 10.686], [1.729, 8.354, 12.273], [7.083, 1.298, 11.62], [8.83, 7.816, 15.237], [0.245, 10.005, 6.503], [4.029, 2.479, 23.18], [4.27, 9.611, 15.524], [5.76, 8.432, 13.581], [1.588, 2.478, 23.24], [9.588, 0.783, 18.937], [2.737, 4.228, 22.814], [9.237, 7.727, 21.226], [0.154, 7.668, 18.741], [0.148, 5.977, 21.716], [9.278, 9.483, 23.176], [4.695, 1.92, 13.669], [2.473, 2.069, 16.042], [0.564, 6.879, 16.914], [5.204, 9.408, 19.592], [7.211, 0.131, 14.859], [9.277, 2.482, 23.178], [6.836, 2.48, 23.233], [2.736, 0.727, 22.813], [6.517, 0.73, 21.415], [8.094, 5.369, 17.926], [7.983, 4.229, 22.807], [1.422, 2.696, 17.686], [1.587, 9.476, 23.239], [0.15, 2.479, 21.71], [9.24, 0.736, 21.222], [7.981, 2.123, 14.444], [7.836, 9.278, 16.382], [5.099, 6.079, 19.49], [9.109, 3.765, 14.654], [0.454, 0.92, 17.476], [2.736, 7.726, 22.816], [8.038, 0.439, 17.594], [2.358, 5.956, 16.333], [5.398, 5.98, 21.706], [6.512, 4.23, 21.416], [7.984, 7.729, 22.808], [8.547, 0.554, 11.74], [4.102, 0.635, 19.074], [3.989, 0.73, 21.228], [3.796, 7.189, 17.174], [6.836, 5.98, 23.231], [4.03, 9.482, 23.185], [4.136, 4.123, 19.062], [3.988, 7.734, 21.229], [3.767, 7.931, 18.985], [7.986, 0.73, 22.805], [1.265, 0.729, 21.424], [0.152, 9.477, 21.709], [10.226, 5.947, 19.623], [9.283, 4.194, 19.073], [2.904, 2.329, 19.006], [5.399, 2.479, 21.707], [5.116, 0.982, 17.427], [5.375, 2.438, 19.615], [0.145, 2.518, 19.547], [1.263, 4.23, 21.428], [1.589, 5.977, 23.246], [4.032, 5.98, 23.182], [10.522, 9.573, 19.573], [6.837, 9.48, 23.234], [1.159, 4.801, 15.177], [2.029, 7.222, 19.14], [9.234, 4.235, 21.223], [3.985, 4.234, 21.226], [9.278, 5.979, 23.187], [5.332, 3.857, 17.556], [1.265, 7.724, 21.427], [6.594, 2.216, 17.806], [5.398, 9.48, 21.71], [5.156, 10.281, 13.898], [8.159, 2.515, 19.036], [6.514, 7.731, 21.417], [6.729, 2.72, 15.839], [10.343, 3.959, 17.402], [1.282, 2.285, 11.099], [7.103, 7.105, 18.724], [2.911, 9.764, 18.246], [6.418, 8.05, 16.872], [2.273, 10.282, 16.09], [6.08, 0.116, 12.013], [0.553, 9.338, 15.159], [2.744, 6.032, 12.438], [4.903, 7.415, 15.278], [4.439, 3.204, 15.583], [0.609, 3.328, 13.725], [2.618, 4.524, 17.775], [9.48, 9.164, 13.096], [7.061, 8.917, 12.32], [9.578, 5.485, 15.959], [4.067, 5.252, 15.324]]}, "run_times": ["melt and quench of 2 cells with the learned potential PET-MAD, 64 runs (162 atoms): 1,920 to 5,790 s each on 4 vCPUs (AMD EPYC, Intel Xeon).", "r²SCAN relaxation, 128 runs (162 atoms): 92 to 1,271 s each on 16 vCPUs (AMD EPYC, Intel Xeon).", "HSE06 single point, 4 runs (162 atoms): 438 to 804 s each on 16 vCPUs (AMD EPYC, Intel Xeon)."]}